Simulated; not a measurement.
{"material": "amorphous SiO₂/largely crystalline HfO₂ with an oxide layer of 75% La and 25% Lu", "family": "dipole layers between amorphous silica and largely crystalline hafnia", "design": {"dopant": "Lu", "codopant": "La", "share": 75}, "added_cations_1e14_per_cm2": {"La": 5.44, "Lu": 1.81}, "method": "Learned potentials made this structure. NEP89 quenched the two films, and PET-MAD relaxed them, and then, with every mass set to 25 u, melted the middle of the stack at 5000 K, held it at 3200 K for 4.5 ps, cooled it to 1400 K in 9 ps and then to 100 K, and relaxed it. r²SCAN at 500 eV (PAW, Γ point, dipole correction) then relaxed it for up to 12 steps, towards 0.12 eV/Å. Atoms tagged 0 stayed where the potentials put them, and those tagged 2 moved as one body. The undoped stacks' and crystalline oxides' values were calculated beforehand in the DFT code, with the same PAW files. A threshold shift is the vacuum step of a blank, which is the same stack with a layer of HfO₂, less this stack's.", "check_against_measurements": "This method missed its check: for six elements, differences between mean shifts were 0.32 V off, where 0.25 was allowed and predicting no change gives 0.44. That supports a large change's direction, and not its size. The other quantities are unchecked. No measured shift was compared for Lu.", "limits": "There is no silicon channel, gate metal or fixed charge, and the layer was put at the interface by hand. The potentials have no explicit long-range electrostatics. PET-MAD's energies favour large dipoles more than r²SCAN's do, so it probably exaggerates differences between layers. The slab's free faces can set its gap. The melt's height is fixed by an assumed volume for each oxide, which the added thickness mostly repeats.", "note": "This is one small glass. Its step scatters from glass to glass by 0.6 to 1.2 V, depending on the layer, so only the mean of many is a prediction. A state's shares are as the DFT code divides it among the atoms, and another division would give other shares.", "zero_of_the_shifts": "The blank only adds HfO₂ to HfO₂, which should shift nothing, yet its vacuum step lies 0.26 ± 0.05 V from that of the stack with no layer, for an unknown cause. So the zero of these shifts is unsure by about that much, and those from the blank were mostly more negative than the measured ones.", "threshold_shift_of_all_cells_V": {"mean": -0.518, "standard_error": 0.065, "cells": 128, "mean_from_the_stack_with_no_layer": -0.254}, "r2SCAN": {"vacuum_step_hafnia_less_silica_eV": 1.196, "slab_gap_eV": 3.792, "highest_filled_state_shares": {"Si": 0.0, "O": 0.95, "Hf": 0.03, "La": 0.02, "Lu": 0.0}, "lowest_empty_state_shares": {"Si": 0.19, "O": 0.66, "Hf": 0.01, "La": 0.08, "Lu": 0.07}, "threshold_shift_V": -1.592, "largest_force_left_eV_per_angstrom": 0.196, "dopants": {"La": {"effective_coordination_number": 5.05, "oxygen_bond_angstrom": 2.409, "share_of_its_oxygens_on_Si": 0.48, "share_of_its_oxygens_on_Hf": 0.52}, "Lu": {"effective_coordination_number": 5.37, "oxygen_bond_angstrom": 2.204, "share_of_its_oxygens_on_Si": 0.67, "share_of_its_oxygens_on_Hf": 0.42}}, "Si_O_Si_bridges": 38, "oxygens_on_one_Si": 20, "O_O_bonds": 0}, "structure_from_the_learned_potentials": {"cell_angstrom": [10.5, 10.5, 30.0], "elements": "Si O O Si Si Si Si O O Si Si O Si O O O O O O Si O O Si O O O O Si O Si O Si O O O O O O Si O O O Si O Si O Si Si O Si O Si Si O O Si O O O O O O O Si O Si O O O O O O O O O O Hf O O O O O O Hf Hf O Hf Hf Hf Hf O Hf O O Hf Hf Hf O O O O O O Hf Hf O O O O O O O Hf O O Hf O O O O O Hf O Hf O O O O O O O Hf O Hf O Hf Hf O O O Hf O Hf Hf O O O La O O La Lu La O La O Lu O La O O La O O", "tags": "11100111110010101000110110011010100010101011100001110010100110110111010111121121121111111211121121112122112111212211122121112212122112112111221111111111111111111111", "positions_angstrom": [[0.703, 7.545, 18.786], [3.081, 5.383, 9.973], [4.835, 9.855, 12.316], [3.596, 3.694, 6.393], [5.059, 10.08, 8.213], [7.144, 6.335, 14.561], [0.001, 3.405, 15.764], [8.232, 0.546, 11.413], [2.744, 1.634, 13.404], [0.942, 9.513, 12.746], [6.963, 6.134, 7.98], [6.933, 4.547, 8.271], [9.274, 10.073, 10.699], [4.485, 0.013, 5.002], [4.198, 7.447, 11.014], [4.47, 0.942, 7.516], [1.289, 8.26, 13.674], [0.477, 1.61, 7.66], [4.698, 9.013, 7.065], [1.615, 8.083, 6.852], [3.082, 5.766, 12.709], [8.74, 3.925, 10.155], [4.222, 6.594, 6.346], [1.962, 10.031, 11.647], [8.418, 6.397, 11.017], [10.227, 4.294, 7.002], [6.672, 10.283, 8.379], [5.002, 8.823, 11.108], [5.155, 4.891, 11.419], [5.058, 1.201, 5.999], [0.704, 0.135, 13.955], [3.952, 9.093, 5.601], [10.198, 0.192, 9.534], [4.401, 7.62, 5.065], [2.312, 8.982, 5.642], [0.42, 6.954, 6.779], [8.387, 1.094, 14.182], [8.428, 6.353, 7.278], [3.016, 3.951, 9.242], [5.656, 6.439, 7.088], [9.988, 9.285, 11.99], [4.059, 3.789, 7.94], [5.147, 3.283, 11.203], [3.696, 2.884, 10.357], [7.519, 3.38, 9.209], [4.502, 2.638, 5.549], [7.608, 0.792, 7.48], [0.862, 3.185, 7.477], [8.03, 2.126, 8.352], [7.661, 7.65, 10.363], [5.173, 2.265, 12.414], [9.56, 5.334, 10.485], [9.959, 5.845, 7.518], [2.048, 3.235, 6.377], [8.658, 8.786, 9.88], [10.395, 0.1, 7.914], [6.708, 7.113, 9.203], [1.39, 3.783, 8.904], [3.802, 5.15, 5.744], [4.578, 9.735, 9.747], [5.622, 6.895, 14.179], [8.996, 0.065, 7.051], [0.258, 2.304, 12.571], [3.846, 5.901, 11.314], [0.916, 9.347, 7.652], [1.162, 1.702, 13.714], [6.386, 2.891, 10.239], [6.579, 8.38, 11.332], [6.688, 1.162, 6.164], [10.192, 5.92, 9.121], [2.917, 7.122, 7.26], [8.3, 7.282, 13.886], [3.466, 8.132, 21.478], [3.623, 0.439, 20.824], [1.754, 7.807, 17.54], [6.7, 0.345, 24.998], [3.985, 5.73, 14.548], [10.122, 0.066, 16.978], [8.63, 6.122, 23.358], [8.723, 5.056, 17.99], [7.25, 9.642, 15.668], [9.894, 4.081, 22.616], [2.105, 6.061, 15.204], [7.066, 10.148, 20.034], [2.922, 9.406, 19.742], [1.402, 3.622, 20.381], [2.609, 2.111, 19.015], [4.697, 4.805, 18.665], [0.133, 2.453, 21.65], [5.227, 5.922, 23.867], [9.03, 7.646, 21.174], [5.574, 2.3, 21.925], [0.569, 4.513, 16.805], [3.54, 9.513, 23.826], [5.072, 7.201, 20.575], [10.24, 5.997, 22.072], [7.566, 7.7, 22.651], [2.214, 0.111, 18.326], [7.997, 0.837, 18.277], [4.082, 1.928, 17.604], [6.612, 4.923, 24.841], [4.213, 6.009, 16.979], [0.332, 7.623, 23.121], [5.46, 9.964, 23.807], [5.988, 1.742, 18.234], [6.397, 8.612, 21.217], [7.374, 2.788, 22.908], [6.13, 6.227, 22.092], [6.201, 6.164, 19.205], [4.384, 3.95, 14.959], [1.952, 2.585, 22.742], [1.093, 8.464, 20.079], [2.704, 0.657, 22.57], [6.025, 7.992, 23.978], [9.467, 5.402, 20.306], [8.26, 6.697, 19.149], [1.056, 0.889, 20.556], [6.345, 0.377, 22.19], [4.586, 4.209, 22.844], [6.233, 3.768, 18.094], [3.473, 6.653, 24.369], [2.924, 4.25, 21.687], [5.521, 10.334, 18.683], [10.065, 0.828, 18.9], [8.508, 9.379, 23.269], [9.852, 0.913, 22.713], [0.794, 2.349, 18.181], [8.864, 2.509, 24.947], [2.863, 4.097, 18.151], [1.8, 5.748, 22.335], [4.42, 1.399, 23.394], [10.345, 4.158, 18.871], [6.616, 1.945, 16.26], [8.142, 1.038, 23.828], [3.958, 9.945, 15.787], [10.126, 9.404, 21.995], [8.266, 4.164, 24.042], [7.141, 6.388, 16.197], [9.11, 10.194, 20.358], [9.485, 2.58, 19.932], [2.423, 7.781, 23.125], [1.418, 9.712, 22.874], [8.355, 0.729, 16.196], [2.189, 5.746, 17.173], [1.069, 5.956, 18.958], [9.967, 4.184, 14.464], [9.186, 2.746, 16.453], [1.779, 9.709, 16.089], [0.008, 5.081, 11.709], [3.857, 5.582, 20.369], [8.603, 2.855, 12.756], [7.496, 4.209, 16.434], [0.141, 6.267, 13.65], [4.154, 3.018, 20.355], [4.503, 1.698, 15.127], [4.168, 8.112, 18.969], [3.511, 0.883, 11.621], [7.303, 8.488, 18.785], [7.475, 9.574, 13.395], [9.724, 7.753, 18.289], [7.33, 4.738, 14.223], [5.678, 8.44, 17.069], [6.518, 1.772, 20.205], [1.102, 2.306, 15.248]]}, "structure_after_r2SCAN": {"cell_angstrom": [10.5, 10.5, 30.0], "elements": "Si O O Si Si Si Si O O Si Si O Si O O O O O O Si O O Si O O O O Si O Si O Si O O O O O O Si O O O Si O Si O Si Si O Si O Si Si O O Si O O O O O O O Si O Si O O O O O O O O O O Hf O O O O O O Hf Hf O Hf Hf Hf Hf O Hf O O Hf Hf Hf O O O O O O Hf Hf O O O O O O O Hf O O Hf O O O O O Hf O Hf O O O O O O O Hf O Hf O Hf Hf O O O Hf O Hf Hf O O O La O O La Lu La O La O Lu O La O O La O O", "tags": "11100111110010101000110110011010100010101011100001110010100110110111010111121121121111111211121121112122112111212211122121112212122112112111221111111111111111111111", "positions_angstrom": [[0.178, 7.716, 18.726], [3.057, 5.417, 9.968], [4.807, 9.944, 12.275], [3.596, 3.694, 6.393], [5.059, 10.08, 8.213], [6.862, 6.601, 14.597], [-0.394, 3.617, 15.681], [8.151, 0.525, 11.427], [2.514, 1.998, 13.383], [0.901, 9.625, 12.818], [6.963, 6.134, 7.98], [6.933, 4.547, 8.271], [9.224, 10.076, 10.731], [4.485, 0.013, 5.002], [4.076, 7.511, 11.036], [4.47, 0.942, 7.516], [1.168, 8.41, 13.822], [0.477, 1.61, 7.66], [4.698, 9.013, 7.065], [1.615, 8.083, 6.852], [3.125, 5.726, 12.73], [8.789, 3.967, 10.125], [4.222, 6.594, 6.346], [1.994, 10.12, 11.774], [8.404, 6.387, 11.074], [10.227, 4.294, 7.002], [6.672, 10.283, 8.379], [4.931, 8.856, 11.105], [5.182, 4.984, 11.3], [5.058, 1.201, 5.999], [0.59, 0.325, 13.928], [3.952, 9.093, 5.601], [10.137, 0.173, 9.523], [4.401, 7.62, 5.065], [2.312, 8.982, 5.642], [0.42, 6.954, 6.779], [8.07, 1.222, 14.217], [8.428, 6.353, 7.278], [3.011, 3.986, 9.246], [5.656, 6.439, 7.088], [10.024, 9.32, 11.974], [4.059, 3.789, 7.94], [5.157, 3.37, 11.185], [3.714, 2.926, 10.352], [7.553, 3.398, 9.218], [4.502, 2.638, 5.549], [7.608, 0.792, 7.48], [0.862, 3.185, 7.477], [8.03, 2.126, 8.352], [7.612, 7.634, 10.425], [5.159, 2.42, 12.453], [9.595, 5.378, 10.49], [9.959, 5.845, 7.518], [2.048, 3.235, 6.377], [8.612, 8.766, 9.945], [10.395, 0.1, 7.914], [6.72, 7.091, 9.217], [1.39, 3.783, 8.904], [3.802, 5.15, 5.744], [4.555, 9.71, 9.711], [5.366, 7.168, 14.115], [8.996, 0.065, 7.051], [-0.039, 2.414, 12.53], [3.823, 5.941, 11.323], [0.916, 9.347, 7.652], [0.918, 1.925, 13.678], [6.44, 2.934, 10.291], [6.486, 8.346, 11.35], [6.688, 1.162, 6.164], [10.187, 5.97, 9.109], [2.917, 7.122, 7.26], [8.05, 7.554, 13.98], [2.837, 8.145, 21.53], [3.158, 0.328, 21.078], [1.201, 8.001, 17.451], [6.119, 0.546, 25.09], [3.78, 5.973, 14.647], [9.648, 0.299, 17.058], [8.049, 6.323, 23.45], [8.159, 5.199, 18.066], [6.788, 9.898, 15.725], [9.313, 4.282, 22.709], [1.772, 5.99, 15.088], [6.543, 10.347, 20.161], [2.362, 9.569, 19.84], [0.856, 3.869, 20.423], [2.071, 2.39, 19.094], [4.244, 5.254, 18.491], [-0.418, 2.672, 21.755], [4.647, 6.123, 23.96], [8.446, 7.854, 21.265], [4.973, 2.5, 22.052], [0.056, 4.724, 16.778], [2.96, 9.714, 23.918], [4.492, 7.354, 20.682], [9.669, 6.196, 22.173], [6.986, 7.901, 22.744], [1.747, 0.37, 18.447], [7.557, 1.158, 18.344], [3.625, 2.183, 17.773], [6.031, 5.124, 24.934], [3.703, 6.46, 16.876], [-0.249, 7.824, 23.214], [4.879, 10.165, 23.9], [5.561, 2.011, 18.382], [5.819, 8.795, 21.274], [6.793, 2.989, 23.0], [5.55, 6.422, 22.177], [5.696, 6.536, 19.186], [4.524, 4.346, 15.256], [1.371, 2.786, 22.835], [0.511, 8.661, 20.01], [2.123, 0.858, 22.662], [5.445, 8.193, 24.07], [9.004, 5.659, 20.345], [7.766, 6.915, 19.21], [0.605, 1.158, 20.646], [5.765, 0.578, 22.282], [4.005, 4.41, 22.936], [5.676, 4.046, 18.148], [2.893, 6.854, 24.462], [2.354, 4.436, 21.776], [5.094, 10.586, 18.741], [9.568, 1.049, 19.009], [7.928, 9.58, 23.361], [9.272, 1.114, 22.805], [0.263, 2.588, 18.209], [8.284, 2.71, 25.039], [2.441, 4.393, 18.086], [1.22, 5.949, 22.427], [3.84, 1.6, 23.486], [9.822, 4.38, 18.905], [6.161, 2.171, 16.352], [7.561, 1.238, 23.92], [3.494, 10.327, 15.85], [9.539, 9.6, 22.123], [7.686, 4.365, 24.135], [6.695, 6.621, 16.229], [8.598, 10.432, 20.462], [8.99, 2.799, 20.007], [1.843, 7.982, 23.218], [0.838, 9.913, 22.966], [7.898, 0.967, 16.258], [1.665, 5.958, 17.074], [0.583, 6.144, 18.899], [9.751, 4.356, 14.302], [8.719, 2.991, 16.249], [1.31, 10.018, 16.202], [0.118, 5.246, 11.657], [3.461, 5.608, 20.344], [8.304, 2.952, 12.813], [6.957, 4.405, 16.406], [-0.131, 6.467, 13.57], [3.391, 2.933, 20.679], [3.995, 2.052, 15.403], [3.654, 8.336, 19.049], [3.464, 1.049, 11.773], [6.899, 8.781, 18.874], [7.133, 9.73, 13.448], [9.193, 7.862, 18.22], [7.14, 5.029, 14.231], [5.264, 8.725, 17.184], [5.994, 2.025, 20.331], [0.763, 2.497, 15.242]]}, "run_times": ["melt and quench of 2 cells with the learned potential PET-MAD, 64 runs (164 atoms): 2,238 to 6,788 s each on 4 vCPUs (AMD EPYC, Intel Xeon).", "r²SCAN relaxation, 128 runs (164 atoms): 142 to 1,430 s each on 16 vCPUs (AMD EPYC, Intel Xeon).", "HSE06 single point, 4 runs (164 atoms): 454 to 847 s each on 16 vCPUs (AMD EPYC, Intel Xeon)."]}